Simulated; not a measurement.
{"formula": "CaYPd5As2", "space_group": "P4/mmm", "property": "electric field gradients and quadrupole couplings", "method": {"name": "r²SCAN", "program": "dft", "known_error": "In our tests on 74 crystals, 83 quadrupole couplings of various elements lay typically 10% from the measured ones, and within 25% four times in five, though small ones can be far off."}, "notes": ["The gradients are for atoms at rest. Vzz is the tensor's principal value of largest size. A coupling is the size of eQVzz/h, for the isotope's tabulated quadrupole moment Q (Stone, IAEA, INDC(NDS)-0833, 2021). A site's number counts its element's sites in the structure's order."], "caution": "Some of these results are doubtful; see the notes after them.", "structure": {"cell": {"a": 4.265, "c": 8.84}, "sites": [["Ca", "1a", 0, 0, 0], ["Y", "1b", 0, 0, 0.5], ["Pd", "1c", 0.5, 0.5, 0], ["Pd", "4i", 0, 0.5, 0.2279], ["As", "2h", 0.5, 0.5, 0.3614]], "relaxed_in": "r²SCAN", "starting_structure": "a calculated one from the Alexandria database"}, "values": {"sites": {"Ca": {"Vzz_1e21_V_per_m2": 0.74, "asymmetry": 0.0, "isotope": "43Ca", "quadrupole_coupling_size_MHz": 0.726, "highest_NQR_line_MHz": 0.156}, "Y": {"Vzz_1e21_V_per_m2": -4.43, "asymmetry": 0.0}, "Pd1": {"Vzz_1e21_V_per_m2": null}, "Pd2": {"Vzz_1e21_V_per_m2": null}, "As": {"Vzz_1e21_V_per_m2": 14.9, "asymmetry": 0.0, "Vzz_axis": "along c (towards a neighbouring As)", "isotope": "75As", "quadrupole_coupling_size_MHz": 112, "highest_NQR_line_MHz": 55.9}}}, "ground_state": {"method": "r²SCAN", "program": "dft", "energy_above_hull_meV_per_atom": 106, "magnetic_order": "none"}, "notes_on_the_results": {"notes": ["In 10²¹ V/m², Vzz comes out as −2.35 (asymmetry 0.00) at Pd1 and −3.62 (asymmetry 0.39) at Pd2. That isn't given as a value, since it's what is left of large parts that cancel, on which our codes have disagreed.", "By Löwdin's projections, As's p orbital along the axis of Vzz holds 1.04 electrons, and the two across it 1.32 each on average. These counts move charge from anions to cations, so they compare only between sites with like neighbours, and to about 0.03 electron. In our tests such counts followed large changes of a gradient, but not always those of about 10%.", "At Ca and Y, a coarser mesh of k-points may change the gradient by up to a quarter, or by 0.04 × 10²¹ V/m² where it is small."]}, "run_times": {"this_property": ["r²SCAN single point with electric field gradients (9 atoms, 2,400 k-points): 13 s on 16 vCPUs (AMD EPYC).", "r²SCAN single point with electric field gradients (9 atoms, 1,152 k-points): 52 s on 4 vCPUs (Intel Xeon).", "r²SCAN single point (9 atoms, 512 k-points): 24 s on 4 vCPUs (AMD EPYC).", "Together these used 8.5 vCPU-minutes."]}}